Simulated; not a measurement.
{"material": "amorphous SiO₂/largely crystalline HfO₂ with an oxide layer of 75% Ta and 25% Gd", "family": "dipole layers between amorphous silica and largely crystalline hafnia", "design": {"dopant": "Gd", "codopant": "Ta", "share": 75}, "added_cations_1e14_per_cm2": {"Gd": 1.81, "Ta": 5.44}, "method": "Learned potentials made this structure. NEP89 quenched the two films, and PET-MAD relaxed them, and then, with every mass set to 25 u, melted the middle of the stack at 5000 K, held it at 3200 K for 4.5 ps, cooled it to 1400 K in 9 ps and then to 100 K, and relaxed it. r²SCAN in VASP at 420 eV (PAW, Γ point, dipole correction) then relaxed it for up to 12 steps, towards 0.12 eV/Å. Atoms tagged 0 stayed where the potentials put them, and those tagged 2 moved as one body. A threshold shift is the vacuum step of a blank, which is the same stack with a layer of HfO₂, less this stack's. The learned potential is poor for open 4f shells, so it melted Y in place of Gd, and only the DFT relaxation tells the two apart. There Gd is trivalent, with its 4f electrons held in the core, so their levels are left out of the gap. Our DFT code has no PAW file of Eu, Gd or Yb with 4f in the core, so VASP calculated these cells. The undoped ones are our DFT code's.", "check_against_measurements": "This method missed its check: for six elements, differences between mean shifts were 0.32 V off, where 0.25 was allowed and predicting no change gives 0.44. That supports a large change's direction, and not its size. The other quantities are unchecked. Measured with Gd alone, in other stacks: about −0.35 V from a cap of unknown dose, though +0.11 V without the gate's silicon overlayer (Caraveo-Frescas et al., Applied Physics Letters, 2012).", "limits": "There is no silicon channel, gate metal or fixed charge, and the layer was put at the interface by hand. The potentials have no explicit long-range electrostatics. PET-MAD's energies favour large dipoles more than r²SCAN's do, so it probably exaggerates differences between layers. The slab's free faces can set its gap. The melt's height is fixed by an assumed volume for each oxide, which the added thickness mostly repeats.", "note": "This is one small glass. Its step scatters from glass to glass by 0.6 to 1.2 V, depending on the layer, so only the mean of many is a prediction. A state's shares are of its weight inside VASP's PAW spheres, and another division would give other shares.", "zero_of_the_shifts": "The blank only adds HfO₂ to HfO₂, which should shift nothing, yet its vacuum step lies 0.26 ± 0.05 V from that of the stack with no layer, for an unknown cause. So the zero of these shifts is unsure by about that much, and those from the blank were mostly more negative than the measured ones. This layer's mean shift is negative from the blank and positive from the stack with no layer, so the calculation doesn't show which way it moves a threshold.", "threshold_shift_of_all_cells_V": {"mean": -0.2, "standard_error": 0.069, "cells": 125, "mean_from_the_stack_with_no_layer": 0.067}, "r2SCAN": {"vacuum_step_hafnia_less_silica_eV": -0.908, "slab_gap_eV": 4.402, "highest_filled_state_shares": {"Si": 0.0, "O": 0.92, "Hf": 0.05, "Ta": 0.03, "Gd": 0.01}, "lowest_empty_state_shares": {"Si": 0.0, "O": 0.13, "Hf": 0.73, "Ta": 0.13, "Gd": 0.0}, "threshold_shift_V": -0.887, "largest_force_left_eV_per_angstrom": 0.1, "dopants": {"Gd": {"effective_coordination_number": 5.2, "oxygen_bond_angstrom": 2.287, "share_of_its_oxygens_on_Si": 0.25, "share_of_its_oxygens_on_Hf": 0.17}, "Ta": {"effective_coordination_number": 4.28, "oxygen_bond_angstrom": 1.897, "share_of_its_oxygens_on_Si": 0.05, "share_of_its_oxygens_on_Hf": 0.45}}, "Si_O_Si_bridges": 47, "oxygens_on_one_Si": 2, "O_O_bonds": 0}, "structure_from_the_learned_potentials": {"cell_angstrom": [10.5, 10.5, 30.0], "elements": "Si O O Si O O Si O O O O O O O O O O O Si Si O Si O O O O Si Si O O Si O O Si Si O Si O Si Si O O O O Si Si O O O O O O O Si Si O O O Si Si Si O O Si O O O Si O O O Si O O O O Hf O O O O Hf O O O O Hf O O O O O O Hf O Hf O O Hf O O O O Hf Hf Hf Hf Hf O Hf Hf Hf Hf O Hf Hf Hf O Hf O O O O Hf O Hf O O O O O O O O O O Hf O O Hf O Hf O O O Ta Ta O O O O O O Ta Gd O O Gd Ta O O O O O O O Ta O Ta O", "tags": "00100110100011011001000010011011101100100111100001101101110010010111010111121121111211222212122221221222112121112122112211122111221212221122211211111111111111111111111111", "positions_angstrom": [[9.808, 4.388, 6.21], [6.827, 3.411, 8.004], [9.61, 6.545, 12.24], [0.954, 9.727, 6.657], [6.502, 7.398, 5.661], [4.771, 6.823, 10.195], [2.993, 4.516, 9.382], [2.878, 5.903, 8.566], [8.517, 7.551, 10.004], [0.759, 0.532, 5.672], [5.803, 4.938, 6.213], [9.678, 7.114, 7.665], [4.625, 6.114, 12.945], [4.403, 1.178, 11.614], [9.866, 4.404, 7.825], [2.944, 8.342, 9.313], [9.666, 1.25, 12.129], [4.779, 7.23, 7.499], [6.358, 0.833, 6.645], [8.688, 0.163, 11.368], [8.28, 4.0, 5.816], [10.03, 7.358, 6.102], [0.396, 3.266, 5.717], [7.738, 0.859, 7.544], [6.06, 4.641, 10.506], [0.888, 8.255, 5.976], [6.811, 3.658, 6.407], [9.603, 7.826, 11.19], [2.384, 9.904, 11.333], [4.859, 0.7, 7.362], [0.02, 3.994, 9.22], [2.762, 7.346, 11.799], [6.297, 2.686, 12.73], [3.263, 0.778, 7.796], [5.843, 3.536, 9.272], [3.219, 4.848, 10.955], [3.914, 7.117, 8.842], [10.159, 9.804, 7.679], [5.818, 1.082, 12.422], [6.037, 6.415, 6.857], [4.265, 3.652, 8.823], [0.111, 3.822, 12.386], [6.603, 2.411, 10.238], [1.613, 3.769, 9.102], [3.984, 6.199, 11.514], [0.844, 1.93, 6.522], [7.196, 6.24, 8.015], [6.655, 10.052, 5.664], [10.175, 5.834, 5.536], [1.758, 1.889, 11.512], [10.07, 5.209, 10.205], [2.39, 1.992, 7.085], [0.576, 8.102, 10.573], [2.939, 0.88, 10.985], [7.415, 8.677, 6.059], [9.105, 9.184, 11.915], [10.064, 2.711, 10.109], [3.144, 0.989, 9.385], [9.21, 0.554, 8.191], [8.287, 7.394, 8.434], [0.208, 2.375, 11.578], [6.299, 2.237, 5.801], [8.869, 8.301, 5.414], [2.147, 8.432, 10.733], [10.222, 1.77, 7.722], [8.153, 4.299, 12.012], [7.13, 0.383, 11.743], [6.84, 3.538, 11.444], [7.6, 8.695, 7.701], [8.969, 0.267, 9.767], [2.43, 9.941, 7.325], [9.631, 4.987, 11.756], [6.765, 5.789, 15.831], [4.071, 8.33, 19.681], [6.22, 5.266, 20.896], [6.241, 9.008, 24.574], [6.255, 3.906, 19.012], [6.487, 7.754, 20.394], [2.743, 9.01, 24.576], [10.215, 8.315, 17.41], [1.065, 0.48, 18.968], [9.899, 9.602, 19.034], [2.333, 9.357, 17.15], [4.487, 6.605, 22.572], [9.5, 0.683, 17.688], [2.613, 1.481, 15.92], [4.486, 2.607, 24.148], [9.739, 6.569, 24.533], [0.989, 9.33, 22.763], [2.739, 3.756, 24.586], [8.026, 5.051, 18.9], [6.237, 1.314, 24.519], [5.079, 0.76, 16.48], [2.74, 10.445, 23.043], [0.982, 1.359, 22.563], [6.241, 10.445, 23.046], [4.485, 1.354, 22.563], [1.234, 8.598, 19.914], [9.74, 10.449, 23.049], [9.741, 9.012, 24.581], [9.838, 5.449, 20.967], [4.49, 9.328, 22.757], [7.99, 1.358, 22.567], [4.491, 7.861, 24.153], [0.787, 1.787, 20.449], [7.899, 1.39, 20.382], [0.987, 2.607, 24.153], [2.527, 4.202, 18.959], [6.234, 3.756, 24.576], [0.827, 6.759, 20.44], [8.053, 6.383, 20.434], [9.354, 3.601, 18.152], [7.992, 7.861, 24.154], [9.427, 7.726, 19.926], [6.238, 5.196, 23.052], [2.738, 5.196, 23.059], [4.703, 6.606, 20.386], [9.901, 5.284, 16.989], [0.99, 7.863, 24.158], [9.737, 1.317, 24.524], [2.782, 5.667, 20.706], [2.778, 0.264, 20.962], [7.875, 10.119, 19.241], [9.739, 5.199, 23.06], [7.993, 6.607, 22.571], [2.706, 9.754, 19.134], [9.774, 0.189, 20.894], [6.115, 0.182, 20.989], [7.99, 4.081, 22.766], [7.993, 9.33, 22.761], [8.946, 2.886, 16.252], [2.74, 6.568, 24.529], [7.664, 2.478, 18.616], [2.735, 1.314, 24.514], [0.988, 4.083, 22.771], [6.242, 6.566, 24.524], [5.985, 9.407, 19.337], [2.928, 3.936, 17.03], [4.485, 4.078, 22.761], [7.988, 2.61, 24.153], [9.737, 3.758, 24.585], [4.357, 1.694, 20.514], [2.535, 2.839, 20.6], [0.985, 6.61, 22.575], [4.685, 3.179, 14.799], [8.942, 0.926, 15.962], [4.18, 2.656, 16.427], [3.898, 6.396, 16.119], [5.892, 3.444, 17.017], [6.21, 2.641, 20.632], [6.067, 8.522, 17.57], [1.341, 6.942, 15.316], [9.495, 2.686, 20.296], [6.086, 10.147, 15.424], [6.88, 3.636, 15.094], [1.493, 6.106, 18.561], [0.796, 3.29, 18.738], [3.372, 7.408, 14.295], [5.553, 6.859, 16.684], [0.031, 0.334, 15.095], [4.322, 3.157, 18.999], [5.201, 5.874, 18.519], [5.317, 8.366, 15.184], [4.464, 0.351, 18.987], [5.477, 0.156, 13.686], [7.882, 9.775, 15.949], [1.822, 10.361, 15.651], [7.284, 1.428, 15.01], [0.544, 6.719, 16.939], [2.626, 9.514, 14.285]]}, "structure_after_r2SCAN": {"cell_angstrom": [10.5, 10.5, 30.0], "elements": "Si O O Si O O Si O O O O O O O O O O O Si Si O Si O O O O Si Si O O Si O O Si Si O Si O Si Si O O O O Si Si O O O O O O O Si Si O O O Si Si Si O O Si O O O Si O O O Si O O O O Hf O O O O Hf O O O O Hf O O O O O O Hf O Hf O O Hf O O O O Hf Hf Hf Hf Hf O Hf Hf Hf Hf O Hf Hf Hf O Hf O O O O Hf O Hf O O O O O O O O O O Hf O O Hf O Hf O O O Ta Ta O O O O O O Ta Gd O O Gd Ta O O O O O O O Ta O Ta O", "tags": "00100110100011011001000010011011101100100111100001101101110010010111010111121121111211222212122221221222112121112122112211122111221212221122211211111111111111111111111111", "positions_angstrom": [[9.808, 4.388, 6.21], [6.827, 3.411, 8.004], [9.587, 6.521, 12.24], [0.954, 9.727, 6.657], [6.502, 7.398, 5.661], [4.776, 6.802, 10.187], [2.988, 4.512, 9.377], [2.878, 5.903, 8.566], [8.526, 7.544, 10.001], [0.759, 0.532, 5.672], [5.803, 4.938, 6.213], [9.678, 7.114, 7.665], [4.65, 6.051, 12.933], [4.408, 1.142, 11.616], [9.866, 4.404, 7.825], [2.948, 8.339, 9.323], [9.677, 1.24, 12.128], [4.779, 7.23, 7.499], [6.358, 0.833, 6.645], [8.7, 0.151, 11.37], [8.28, 4.0, 5.816], [10.03, 7.358, 6.102], [0.396, 3.266, 5.717], [7.738, 0.859, 7.544], [6.044, 4.616, 10.53], [0.888, 8.255, 5.976], [6.811, 3.658, 6.407], [9.604, 7.807, 11.199], [2.366, 9.895, 11.335], [4.859, 0.7, 7.362], [0.026, 3.984, 9.215], [2.788, 7.332, 11.798], [6.294, 2.637, 12.74], [3.263, 0.778, 7.796], [5.842, 3.526, 9.277], [3.204, 4.842, 10.948], [3.914, 7.117, 8.842], [10.159, 9.804, 7.679], [5.819, 1.032, 12.432], [6.037, 6.415, 6.857], [4.265, 3.652, 8.823], [0.122, 3.814, 12.386], [6.591, 2.385, 10.232], [1.616, 3.762, 9.071], [3.995, 6.179, 11.512], [0.844, 1.93, 6.522], [7.196, 6.24, 8.015], [6.655, 10.052, 5.664], [10.175, 5.834, 5.536], [1.771, 1.887, 11.513], [10.077, 5.19, 10.207], [2.39, 1.992, 7.085], [0.584, 8.064, 10.592], [2.94, 0.863, 10.99], [7.415, 8.677, 6.059], [9.119, 9.174, 11.917], [10.084, 2.698, 10.107], [3.144, 0.978, 9.387], [9.21, 0.554, 8.191], [8.287, 7.394, 8.434], [0.22, 2.367, 11.583], [6.299, 2.237, 5.801], [8.869, 8.301, 5.414], [2.152, 8.414, 10.749], [10.222, 1.77, 7.722], [8.161, 4.248, 11.982], [7.141, 0.366, 11.74], [6.828, 3.5, 11.456], [7.6, 8.695, 7.701], [8.971, 0.257, 9.767], [2.43, 9.941, 7.325], [9.625, 4.965, 11.754], [6.821, 5.642, 15.93], [4.109, 8.134, 19.778], [6.257, 5.072, 20.977], [6.276, 8.828, 24.64], [6.293, 3.713, 19.124], [6.51, 7.556, 20.504], [2.778, 8.83, 24.642], [10.27, 8.131, 17.497], [1.109, 0.275, 19.036], [9.929, 9.399, 19.127], [2.401, 9.132, 17.253], [4.523, 6.425, 22.638], [9.523, 0.476, 17.794], [2.674, 1.29, 16.059], [4.521, 2.427, 24.214], [9.774, 6.389, 24.599], [1.025, 9.15, 22.829], [2.774, 3.576, 24.652], [8.058, 4.841, 19.014], [6.272, 1.134, 24.585], [5.154, 0.61, 16.532], [2.775, 10.265, 23.108], [1.017, 1.179, 22.629], [6.277, 10.265, 23.112], [4.52, 1.174, 22.628], [1.265, 8.399, 20.006], [9.776, 10.269, 23.115], [9.776, 8.832, 24.647], [9.863, 5.271, 21.049], [4.526, 9.148, 22.823], [8.025, 1.178, 22.633], [4.526, 7.681, 24.218], [0.835, 1.578, 20.518], [7.934, 1.192, 20.462], [1.022, 2.427, 24.219], [2.562, 4.007, 19.078], [6.269, 3.576, 24.642], [0.853, 6.569, 20.527], [8.084, 6.2, 20.52], [9.386, 3.399, 18.28], [8.027, 7.681, 24.219], [9.46, 7.523, 19.995], [6.273, 5.016, 23.118], [2.773, 5.016, 23.124], [4.744, 6.416, 20.474], [9.932, 5.086, 17.13], [1.025, 7.683, 24.224], [9.773, 1.136, 24.589], [2.819, 5.468, 20.798], [2.807, 0.073, 21.036], [7.91, 9.908, 19.363], [9.775, 5.019, 23.125], [8.028, 6.427, 22.637], [2.742, 9.547, 19.234], [9.823, -0.001, 20.968], [6.143, -0.002, 21.068], [8.025, 3.901, 22.832], [8.029, 9.15, 22.826], [8.97, 2.697, 16.384], [2.775, 6.388, 24.595], [7.692, 2.281, 18.717], [2.771, 1.134, 24.58], [1.024, 3.902, 22.837], [6.278, 6.385, 24.589], [6.017, 9.209, 19.452], [2.971, 3.774, 17.145], [4.52, 3.898, 22.827], [8.023, 2.43, 24.219], [9.772, 3.578, 24.651], [4.399, 1.498, 20.591], [2.578, 2.632, 20.682], [1.021, 6.43, 22.641], [4.714, 3.054, 14.881], [8.978, 0.741, 16.059], [4.221, 2.508, 16.514], [3.932, 6.265, 16.239], [5.942, 3.261, 17.111], [6.25, 2.441, 20.722], [6.166, 8.289, 17.725], [1.36, 6.718, 15.396], [9.534, 2.474, 20.366], [6.126, 10.039, 15.411], [6.941, 3.503, 15.18], [1.538, 5.915, 18.662], [0.836, 3.1, 18.843], [3.392, 7.249, 14.398], [5.607, 6.7, 16.8], [0.068, 0.183, 15.186], [4.366, 2.972, 19.103], [5.253, 5.682, 18.618], [5.369, 8.24, 15.284], [4.494, 0.152, 19.067], [5.482, 0.074, 13.676], [7.887, 9.614, 16.025], [1.846, 10.181, 15.791], [7.363, 1.266, 15.003], [0.584, 6.516, 17.039], [2.645, 9.37, 14.396]]}, "run_times": ["melt and quench of 2 cells with the learned potential PET-MAD, 64 runs (170 atoms): 2,797 to 6,468 s each on 4 vCPUs (AMD EPYC, Intel Xeon).", "r²SCAN relaxation in VASP, 127 runs (170 atoms): 1,144 to 11,300 s each on 16 vCPUs (AMD EPYC, Intel Xeon).", "HSE06 single point in VASP, 4 runs (170 atoms): 1,618 to 2,633 s each on 16 vCPUs (AMD EPYC)."]}